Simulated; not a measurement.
{"formula": "TiCo", "space_group": "Pm-3m", "property": "a calculation that gave no result", "of": "relaxed structure and ground state", "method": {"name": "PBEsol", "program": "VASP 6.6.1", "in_general": "The crystal is relaxed with density functional theory in VASP, a plane-wave PAW code, using PBEsol, a GGA functional, with spin. DFT starts from a learned potential's guess (PET-MAD or PET-OMat) where that lies near the starting structure, and from the starting structure too where the guess goes far. A few collinear magnetic orders are tried wherever a moment survives, and the relaxation keeps the starting symmetry unless such an order lowers it. All this is at 0 K, for perfectly ordered crystals, without zero-point energy, spin–orbit coupling, a Hubbard U or long-range dispersion forces. VASP gives the energies, forces and stresses, and our own optimiser moves the atoms and the cell, with the stress corrected for the finite cutoff."}, "notes": ["Its times may leave out other runs that it had begun."], "structure": {"relaxed_in": null, "starting_structure": "a calculated one from the Materials Project", "before_relaxation": {"space_group": "Pm-3m", "cell": {"a": 2.986}, "sites": [["Ti", "1a", 0, 0, 0], ["Co", "1b", 0.5, 0.5, 0.5]]}}, "notes_on_the_results": {"notes": ["The structure did not settle into a minimum."]}, "run_times": {"this_calculation": ["VASP, PBEsol single point (2 atoms, 256 k-points, spin-polarised, light settings): 15 s on 16 vCPUs (AMD EPYC).", "The learned potential PET-OMat, finite-difference Hessian to precondition DFT's relaxation (2 atoms): 8 s on 4 vCPUs (AMD EPYC).", "VASP, PBEsol relaxation, unconverged (2 atoms, 2,048 k-points, spin-polarised, 26 steps): 4.8 min on 16 vCPUs (Intel Xeon).", "Together these used 82 vCPU-minutes."]}}